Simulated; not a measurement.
{"formula": "AgCuCdGeSe4", "space_group": "I-4", "property": "phonon spectrum", "method": {"name": "harmonic phonons by finite displacements in r²SCAN+rVV10", "program": "The DFT code for the forces and phonopy 4.13 for the dynamical matrices, with our own scripts for the force constants, their interpolation and the sums", "known_error": "In our tests of r²SCAN on insulators without moments, the highest optical frequency at Γ, without any longitudinal shift, was typically 1.3% from the measured one (91 crystals) and the entropy at 298 K 1.2% (62), with nine in ten within about 6 and 4%, but one soft polar mode was 30% too low. Those tests had phonopy's usual interpolation, and not this one, which hasn't been tested against measurement. It's least sure for the softest sound waves, which it can make too stiff or too soft, and so for the displacements, above all in layers, chains or molecules."}, "notes": ["The force constants are from frozen waves at 4 distinct wavevectors, on a superlattice that is at least 11 Å across. The softest waves were calculated again with more k-points.", "The band gap in r²SCAN+rVV10 is too small for Born charges, so the LO–TO splitting is left out near Γ, and the top of each band of modes may be too low. So may the highest frequency, and any gap between the bands may be too wide or not be real.", "The sums over the modes are given whether or not the crystal survives to each temperature, and leave out anharmonicity and thermal expansion.", "An instability between the calculated wavevectors could be missed, as could a weak one to a uniform strain.", "The Debye temperature is that of a Debye spectrum with the same mean frequency, and can lie far from the usual one, which rests on the sound waves.", "Wavevectors q are in the reciprocal axes of the conventional cell.", "The remaining notes are on the crystal's structure and ground state.", "r²SCAN+rVV10 puts Cu's and Ag's filled d levels too high, so such a compound's gap is typically 0.6 to 1.1 eV too narrow, and can close."], "caution": "Some of these results are doubtful; see the notes after them.", "structure": {"cell": {"a": 5.863, "c": 11.303}, "sites": [["Ag", "2a", 0, 0, 0], ["Cu", "2b", 0, 0, 0.5], ["Cd", "2c", 0, 0.5, 0.25], ["Ge", "2d", 0, 0.5, 0.75], ["Se", "8g", 0.2134, 0.2544, 0.6222]], "relaxed_in": "r²SCAN+rVV10", "starting_structure": "a calculated one from the Open Quantum Materials Database"}, "values": {"has_imaginary_modes": false, "highest_frequency_cm-1": 277, "optical_frequencies_at_gamma_cm-1": [30, 30, 43, 65, 76, 76, 134, 136, 136, 163, 168, 168, 174, 183, 190, 190, 196, 208, 251, 251, 266], "frequencies_at_zone_boundary_cm-1": {"q = (1/2, 1/2, 0)": [27, 35, 36, 38, 41, 47, 66, 68, 118, 118, 132, 133, 164, 164, 166, 173, 188, 189, 193, 199, 204, 254, 259, 272], "q = (0, 0, 1)": [29, 31, 31, 42, 42, 54, 67, 67, 101, 101, 142, 142, 165, 167, 167, 177, 187, 191, 191, 192, 204, 256, 256, 277], "q = (1/2, 0, 1/2)": [29, 34, 41, 48, 55, 66, 71, 74, 105, 109, 129, 133, 153, 162, 171, 179, 184, 194, 196, 198, 202, 257, 259, 266]}, "dispersion_cm-1": {"(ζ, 0, 0)": {"ζ = 0": [0, 0, 0, 30, 30, 43, 65, 76, 76, 134, 136, 136, 163, 168, 168, 174, 183, 190, 190, 196, 208, 251, 251, 266], "ζ = 1/4*": [24, 25, 34, 40, 47, 52, 66, 74, 78, 129, 134, 136, 158, 166, 170, 176, 183, 191, 193, 196, 206, 254, 257, 263], "ζ = 1/2*": [29, 33, 41, 48, 55, 66, 69, 76, 98, 116, 125, 135, 153, 162, 171, 179, 185, 193, 197, 198, 202, 257, 261, 264], "ζ = 3/4*": [30, 34, 36, 44, 50, 59, 67, 70, 104, 109, 131, 139, 158, 165, 169, 178, 185, 193, 194, 195, 202, 257, 261, 270], "ζ = 1": [29, 31, 31, 42, 42, 54, 67, 67, 101, 101, 142, 142, 165, 167, 167, 177, 187, 191, 191, 192, 204, 256, 256, 277]}, "(ζ, ζ, 0)": {"ζ = 0": [0, 0, 0, 30, 30, 43, 65, 76, 76, 134, 136, 136, 163, 168, 168, 174, 183, 190, 190, 196, 208, 251, 251, 266], "ζ = 1/8*": [17, 19, 30, 34, 40, 46, 65, 74, 78, 132, 133, 138, 161, 167, 169, 176, 182, 190, 192, 196, 207, 252, 254, 264], "ζ = 1/4*": [27, 33, 34, 38, 49, 58, 70, 72, 82, 125, 131, 139, 158, 165, 169, 179, 180, 191, 195, 199, 205, 255, 257, 264], "ζ = 3/8*": [29, 36, 38, 40, 48, 50, 64, 70, 103, 123, 131, 137, 159, 164, 168, 176, 183, 192, 194, 199, 204, 255, 258, 269], "ζ = 1/2": [27, 35, 36, 38, 41, 47, 66, 68, 118, 118, 132, 133, 164, 164, 166, 173, 188, 189, 193, 199, 204, 254, 259, 272]}, "(0, 0, ζ)": {"ζ = 0": [0, 0, 0, 30, 30, 43, 65, 76, 76, 134, 136, 136, 163, 168, 168, 174, 183, 190, 190, 196, 208, 251, 251, 266], "ζ = 1/4*": [14, 14, 26, 31, 31, 42, 65, 75, 75, 133, 138, 138, 164, 168, 168, 176, 180, 190, 190, 197, 207, 252, 252, 267], "ζ = 1/2*": [24, 24, 34, 34, 36, 49, 66, 72, 72, 127, 140, 140, 164, 167, 167, 177, 179, 191, 191, 197, 206, 254, 254, 271], "ζ = 3/4*": [30, 30, 31, 40, 40, 54, 69, 69, 82, 117, 142, 142, 165, 167, 167, 177, 184, 191, 191, 195, 204, 256, 256, 275], "ζ = 1": [29, 31, 31, 42, 42, 54, 67, 67, 101, 101, 142, 142, 165, 167, 167, 177, 187, 191, 191, 192, 204, 256, 256, 277]}}, "density_of_states": {"bin_width_cm-1": 20, "percent_of_modes": [0, 13, 10, 11, 1, 4, 11, 4, 13, 16, 4, 0, 7, 5]}, "mean_frequency_cm-1": 137, "mean_frequency_by_element_cm-1": {"Ag": 78, "Cu": 123, "Cd": 92, "Ge": 192, "Se": 153}, "debye_temperature_of_the_mean_frequency_K": 263, "widest_gap_cm-1": 43, "branch_groups": [{"branches": 12, "range_cm-1": [0, 142], "kinetic_energy_percent": {"Se": 34, "Ag": 21, "Cd": 19, "Cu": 16}}, {"branches": 9, "range_cm-1": [153, 208], "kinetic_energy_percent": {"Se": 74, "Cu": 12}}, {"branches": 3, "range_cm-1": [251, 277], "kinetic_energy_percent": {"Ge": 59, "Se": 41}}], "zero_point_energy_meV_per_atom": 25.5, "vibrational_free_energy_meV_per_atom": {"50 K": 24, "100 K": 17, "200 K": -9, "298 K": -46, "600 K": -204, "1000 K": -472}, "vibrational_entropy_J_per_K_mol_atoms": {"50 K": 7.8, "100 K": 17.5, "200 K": 31.7, "298 K": 41.0, "600 K": 58.0, "1000 K": 70.6}, "isochoric_heat_capacity_J_per_K_mol_atoms": {"50 K": 10.2, "100 K": 17.7, "200 K": 22.6, "298 K": 23.8, "600 K": 24.7, "1000 K": 24.8}, "isochoric_specific_heat_at_298_K_J_per_g_K": 0.283, "mean_on_site_force_constant_N_per_m": {"Ag": 57, "Cu": 70, "Cd": 77, "Ge": 189, "Se": 130}, "rms_displacement_along_one_axis_at_298_K_Å": {"Ag": 0.186, "Cu": 0.153, "Cd": 0.148, "Ge": 0.104, "Se": 0.124}, "rms_displacement_along_one_axis_at_0_K_Å": {"Ag": 0.056, "Cu": 0.056, "Cd": 0.049, "Ge": 0.042, "Se": 0.046}, "rms_displacement_by_axis_at_298_K_Å": {"Ag": {"c": 0.204, "perpendicular to c": 0.176}, "Cu": {"c": 0.147, "perpendicular to c": 0.156}, "Cd": {"c": 0.16, "perpendicular to c": 0.141}, "Ge": {"c": 0.104, "perpendicular to c": 0.104}, "Se": {"c": 0.122, "perpendicular to c": 0.125}}}, "ground_state": {"method": "r²SCAN+rVV10", "program": "dft", "energy_above_hull_meV_per_atom": 13, "magnetic_order": "none"}, "notes_on_the_results": {"notes": ["For the interpolation, each force constant is shared among its pair's periodic images, with weights that fall as the seventh power of their distance, and the shares are then adjusted to meet Born and Huang's conditions of rotational invariance and zero stress. That leaves the modes at the superlattice's own wavevectors as they were calculated.", "With so small a gap the electrons are smeared by 0.15 eV, as a metal's are, which can put some of them across it.", "The zone's boundary is listed only where a wave doubles the cell. The softest mode there has 48% of its kinetic energy on Ag, 37% on Se and 15% on Cu, and moves the atoms mostly perpendicular to c. Ag moves furthest.", "The dispersion's lines are in the reciprocal axes of the conventional cell, and run from Γ up to the wave that doubles the primitive cell. A point with * is interpolated, which is least sure for the lowest branches, and can make a real mode imaginary, or an imaginary one real. Without the LO–TO splitting, its longitudinal modes may be too low at ζ = 0, and any interpolated point is less sure."]}, "run_times": {"this_property": ["r²SCAN+rVV10 single point, 72 runs: from 22 s (8 atoms, 576 k-points) to 3.1 min (16 atoms, 512 k-points) on 16 vCPUs (AMD EPYC), summing to 1.8 h.", "phonopy, phonon spectrum and thermal properties from given force constants (8 atoms): 2 s on 4 vCPUs (AMD EPYC).", "phonopy, phonon spectrum and thermal properties from given force constants (8 atoms): 2 s on 1 vCPU (Intel Xeon).", "phonopy, phonon density of states from given force constants (8 atoms): 1 s on 1 vCPU (Intel Xeon).", "phonopy, phonon dispersion from given force constants (8 atoms): 1 s on 1 vCPU (Intel Xeon).", "Together these used 28 vCPU-hours."]}}